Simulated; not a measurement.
{"formula": "Cs2Gd7SiCl18", "space_group": "R-3", "property": "relaxed structure and formation energy", "method": {"name": "r²SCAN+rVV10", "program": "dft", "known_error": "On compounds with a large volume per atom in our tests, it missed measured formation enthalpies by 0.06 eV per atom and volumes by 1.7% on average. Its competing phases and elements may have used any of our builds. Put on one zero, their energies agreed within 0.13 meV per atom in nine of ten, but about one magnetic run in fifty ended in another state."}, "notes": ["A learned potential took the relaxation's first steps, and DFT finished it. No distortion of lower symmetry was looked for, except any that an order of spins or orbitals brings, so the crystal may be unstable against one.", "The hull is built from a list of measured and predicted phases of these elements, in the same method. Most of those were relaxed by a learned potential and then loosely by DFT, which in a few left the potential's cell as it was.", "A label such as Gd1 counts that element's sites, in the structure's order.", "Our list of phases has no other structure of this formula, so none was compared.", "r²SCAN+rVV10 can choose the wrong magnetic order, or give one to a crystal that really has none."], "caution": "Some of these results are doubtful; see the notes after them.", "structure": {"cell": {"a": 10.009, "c": 28.062}, "sites": [["Cs", "6c", 0, 0, 0.279], ["Gd", "3a", 0, 0, 0], ["Gd", "18f", 0.0695, 0.2582, 0.5568], ["Si", "3b", 0, 0, 0.5], ["Cl", "18f", 0.0379, 0.2323, 0.1714], ["Cl", "18f", 0.0732, 0.2467, 0.9456], ["Cl", "18f", 0.062, 0.2396, 0.3869]], "relaxed_in": "r²SCAN+rVV10", "before_relaxation": {"source": "a guess, made by putting other elements into another crystal's structure, and relaxing or resizing it with learned potentials", "space_group": "R-3", "cell": {"a": 10.236, "c": 28.352}, "sites": [["Cs", "6c", 0, 0, 0.2784], ["Gd", "3a", 0, 0, 0], ["Gd", "18f", 0.0708, 0.2559, 0.5577], ["Si", "3b", 0, 0, 0.5], ["Cl", "18f", 0.0351, 0.2418, 0.1694], ["Cl", "18f", 0.0565, 0.2402, 0.9464], ["Cl", "18f", 0.0614, 0.2398, 0.3885]]}}, "values": {"formation_energy_eV_per_atom": -2.48, "energy_above_hull_meV_per_atom": 12, "cohesive_energy_eV_per_atom": 4.62, "band_gap_eV": 0.14, "gap_is_direct": true, "least_direct_gap_eV": 0.14, "density_g_per_cm3": 4.16, "volume_Å3_per_atom": 28.99, "magnetic_order": "ferrimagnetic", "kind_of_order_is_decided_in_this_method": false, "net_moment_μB_per_formula_unit": 8.0, "dimensions_of_bonding": 3, "is_polar": false, "nearest_neighbours_Å": {"Gd–Cl": 2.67, "Gd–Si": 2.81, "Cs–Cl": 3.68}, "neighbours": {"Cs": "12 Cl at 3.68 to 3.75 Å [CsCl₁₂ anticuboctahedron]", "Gd1": "6 Cl at 2.67 Å [GdCl₆ octahedron]", "Gd2": "5 Cl at 2.69 to 2.76 Å and 1 Si at 2.81 Å", "Si": "6 Gd at 2.81 Å [octahedron]", "Cl1": "2 Gd at 2.69 and 2.72 Å (94° apart) and 1 Cs at 3.71 Å", "Cl2": "2 Gd at 2.67 and 2.75 Å (121° apart) and 1 Cs at 3.68 Å", "Cl3": "2 Gd at 2.72 and 2.76 Å (94° apart) and 2 Cs at 3.72 and 3.75 Å"}, "shortest_distances_of_other_pairs_Å": {"Gd–Gd": 3.94}, "lowest_mixture_of_other_formulas": [{"formula": "CsGd2Cl7", "space_group": "Pnma", "share_of_atoms": 0.714, "formation_energy_eV_per_atom": -2.668, "structure_is_from": "the Materials Project"}, {"formula": "Gd3SiCl3", "space_group": "I4_132", "share_of_atoms": 0.125, "formation_energy_eV_per_atom": -1.86, "structure_is_by_analogy": true}, {"formula": "Gd2SiCl2", "space_group": "P-3m1", "share_of_atoms": 0.089, "formation_energy_eV_per_atom": -1.809, "structure_is_from": "Alexandria"}, {"formula": "GdCl3", "space_group": "P6_3/m", "share_of_atoms": 0.071, "formation_energy_eV_per_atom": -2.69, "structure_is_from": "the Materials Project"}], "energy_above_that_mixture_meV_per_atom": 12}, "notes_on_the_results": {"notes": ["Through its 6 Cl, Gd1 shares corners with 6 Gd (Gd–Cl–Gd 121°). Through its 5 Cl, Gd2 shares corners with 5 Gd (Gd–Cl–Gd 94 to 121°). That count leaves out Cs and Si.", "The formation energy is relative to bcc Cs, ferromagnetic hcp Gd, diamond Si and Cl₂ molecules.", "The magnetic order is undecided, since the lowest states are too close to rank with confidence.", "In its magnetic order, a distortion strains the crystal by up to 0.3% and shifts atoms by up to 0.05 Å, which is averaged out in the structure that is given. Before that averaging, 1/3 of Gd2 has 5 Cl at 2.67 to 2.75 Å, 1/3 has 5 Cl (1 at 2.71, 2 at 2.72 and 2 at 2.77 Å) and 1/3 has 5 Cl (1 at 2.68, 2 at 2.74 and 2 at 2.76 Å).", "The band gap is direct, at the zone-boundary point k = (0.5, 0, 0.5). Both edges of the gap belong to the majority spin. Here k is in the reciprocal axes of the conventional cell.", "In r²SCAN+rVV10, a gap as narrow as this crystal's is often half the real one, or less."]}, "run_times": {"relaxation_and_ground_state": ["The learned potential PET-OMat, first guess at the structure, which DFT may not use (28 atoms): 16 s on 4 vCPUs (AMD EPYC).", "r²SCAN+rVV10 single point, 31 runs (spin-polarised): from 6 s (28 atoms, 16 k-points, light settings) to 4.6 min (28 atoms, 128 k-points) on 16 vCPUs, summing to 34 min.", "r²SCAN+rVV10 relaxation, 4 runs (spin-polarised): from 44 s (28 atoms, 4×4×4 k-mesh, 7 steps) to 4.3 min (28 atoms, 4×4×4 k-mesh, 6 steps) on 16 vCPUs, summing to 11 min.", "r²SCAN+rVV10 single point with band energies, 2 runs (28 atoms, 128 k-points, spin-polarised): 98 s (bands at 38 k-points) and 2.7 min (bands at 131 k-points) on 16 vCPUs (AMD EPYC).", "Together these used 13 vCPU-hours."]}}